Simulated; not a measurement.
{"material": "amorphous Zr₀.₉Ti₀.₁O₂ on 4H-SiC", "family": "amorphous insulators on GaN and silicon carbide", "design": {"channel": "4H-SiC", "host": "Zr", "guest": "Ti", "share": 0.1, "nitrogen": 0}, "what": "one periodic stack of amorphous Zr₀.₉Ti₀.₁O₂ and 4H-SiC(0001), with two interfaces", "formula": "Ti3Zr28C120H24O74Si120", "method": "Quenched from the melt with the learned potential PET-MAD, and partly relaxed in r²SCAN with the channel's inner planes held. The barriers use this stack's line-up, HSE06 edges for the channel, and dielectric-dependent PBE0 edges for the vibrating glass. The channel is two mirrored halves, whose backs are capped with hydrogen and face each other across a gap.", "check_against_measurements": {"summary": "Barriers for holes were compared with 18 photoemission values from three groups, mostly of simple oxides on GaN. A change of insulator within one group's values was 0.63 eV off, against 1.03 eV for predicting no change, but among the metal oxides alone it was hardly better than predicting no change. Barriers for electrons failed the same check (1.6 eV off, no better than no change), and oxynitrides, the interface's own dipole and the other properties are unchecked.", "properties": {"barrier for holes": {"bar": "missed, with an error in a change of 0.63 eV, where 0.5 was allowed and predicting no change gives 1.03", "least_change_taken_as_resolved": "0.65 eV"}}, "failed": {"barrier for electrons": "an error in a change of 1.63 eV, against a bar of 0.50 and 1.60 for predicting no change"}}, "known_limit": "Against 12 measured cases on GaN and SiC, ten of this method's conduction edges were within about 0.8 eV, as often high as low. MgO's was about 3 eV too low, and that of an oxide of Al and Ti 1.5 eV too high. So a change in the barrier for electrons between insulators was no better than predicting none.", "caveats": ["By our own rule, a cell is partly crystallised if its cations' strongest Bragg peak is over half a perfect crystal's. Glassy ones have 0.15 to 0.4 of it, and some lie between.", "The hybrid's gaps of these glasses can miss those of real films by about 2 eV either way. Silica's is 9.9 eV against a measured 8.9 (Afanas'ev and Stesmans, 2000), and MgO's barriers on GaN are 2.3 eV for holes and 0.1 for electrons, against a measured 1.2 and 2.8 (Supardan and colleagues, 2019)."], "quench_ps": 13.8, "partly_crystallised": false, "strongest_bragg_peak_of_the_cations": 0.292, "barriers_ev": {"electrons": 0.387, "holes": 2.002}, "r2scan_gap_at_one_k_point_ev": 2.325, "largest_force_left_ev_angstrom": 0.107, "structure_from_learned_potential": {"lattice_angstrom": [[9.228, 5.328, 0.0], [-9.228, 5.328, 0.0], [0.0, 0.0, 43.768]], "sites_fractional": [["Si", 0.9977, 0.504, 0.6264], ["Si", 0.1685, 0.8388, 0.6263], ["Si", 0.9964, 0.9982, 0.6255], ["Si", 0.1661, 0.3398, 0.6276], ["Si", 0.3308, 0.6707, 0.6253], ["Si", 0.3314, 0.1695, 0.6267], ["Si", 0.4956, 0.5039, 0.6273], ["Si", 0.6669, 0.8356, 0.6271], ["Si", 0.5025, 0.0082, 0.625], ["Si", 0.6667, 0.3386, 0.6272], ["Si", 0.8314, 0.6675, 0.6255], ["Si", 0.8309, 0.1705, 0.6279], ["C", 0.1651, 0.6705, 0.6119], ["C", 0.3337, 0.0049, 0.6115], ["C", 0.1645, 0.1696, 0.613], ["C", 0.3319, 0.5042, 0.6118], ["C", 0.5003, 0.8376, 0.6125], ["C", 0.4986, 0.337, 0.6132], ["C", 0.6643, 0.6681, 0.6122], ["C", 0.8318, 0.0032, 0.6126], ["C", 0.6675, 0.1732, 0.6117], ["C", 0.8311, 0.5016, 0.6116], ["C", 0.9997, 0.8336, 0.6115], ["C", 0.9987, 0.3363, 0.613], ["Si", 0.1661, 0.6672, 0.5686], ["Si", 0.3333, 0.001, 0.5685], ["Si", 0.1662, 0.1674, 0.5691], ["Si", 0.3331, 0.5006, 0.5687], ["Si", 0.5003, 0.834, 0.5688], ["Si", 0.4999, 0.3339, 0.5692], ["Si", 0.6659, 0.6667, 0.5689], ["Si", 0.8329, 0.0007, 0.5691], ["Si", 0.6671, 0.1682, 0.5687], ["Si", 0.8326, 0.4998, 0.5686], ["Si", 0.0, 0.833, 0.5685], ["Si", 0.9997, 0.3336, 0.5693], ["C", 0.1667, 0.5, 0.5543], ["C", 0.3333, 0.8333, 0.5543], ["C", 0.1667, 1.0, 0.5543], ["C", 0.3333, 0.3333, 0.5543], ["C", 0.5, 0.6667, 0.5543], ["C", 0.5, 0.1667, 0.5543], ["C", 0.6667, 0.5, 0.5543], ["C", 0.8333, 0.8333, 0.5543], ["C", 0.6667, 1.0, 0.5543], ["C", 0.8333, 0.3333, 0.5543], ["C", 0.0, 0.6667, 0.5543], ["C", 0.0, 0.1667, 0.5543], ["Si", 0.1667, 0.5, 0.5111], ["Si", 0.3333, 0.8333, 0.5111], ["Si", 0.1667, 1.0, 0.5111], ["Si", 0.3333, 0.3333, 0.5111], ["Si", 0.5, 0.6667, 0.5111], ["Si", 0.5, 0.1667, 0.5111], ["Si", 0.6667, 0.5, 0.5111], ["Si", 0.8333, 0.8333, 0.5111], ["Si", 0.6667, 1.0, 0.5111], ["Si", 0.8333, 0.3333, 0.5111], ["Si", 0.0, 0.6667, 0.5111], ["Si", 0.0, 0.1667, 0.5111], ["C", 0.1667, 0.6667, 0.4967], ["C", 0.3333, 0.0, 0.4967], ["C", 0.1667, 0.1667, 0.4967], ["C", 0.3333, 0.5, 0.4967], ["C", 0.5, 0.8333, 0.4967], ["C", 0.5, 0.3333, 0.4967], ["C", 0.6667, 0.6667, 0.4967], ["C", 0.8333, 0.0, 0.4967], ["C", 0.6667, 0.1667, 0.4967], ["C", 0.8333, 0.5, 0.4967], ["C", 0.0, 0.8333, 0.4967], ["C", 0.0, 0.3333, 0.4967], ["Si", 0.1667, 0.6667, 0.4535], ["Si", 0.3333, 0.0, 0.4535], ["Si", 0.1667, 0.1667, 0.4535], ["Si", 0.3333, 0.5, 0.4535], ["Si", 0.5, 0.8333, 0.4535], ["Si", 0.5, 0.3333, 0.4535], ["Si", 0.6667, 0.6667, 0.4535], ["Si", 0.8333, 0.0, 0.4535], ["Si", 0.6667, 0.1667, 0.4535], ["Si", 0.8333, 0.5, 0.4535], ["Si", 0.0, 0.8333, 0.4535], ["Si", 0.0, 0.3333, 0.4535], ["C", 1.0, 0.5, 0.4393], ["C", 0.1667, 0.8333, 0.4393], ["C", 0.0, 0.0, 0.4393], ["C", 0.1667, 0.3333, 0.4393], ["C", 0.3333, 0.6667, 0.4393], ["C", 0.3333, 0.1667, 0.4393], ["C", 0.5, 0.5, 0.4393], ["C", 0.6667, 0.8333, 0.4393], ["C", 0.5, 1.0, 0.4393], ["C", 0.6667, 0.3333, 0.4393], ["C", 0.8333, 0.6667, 0.4393], ["C", 0.8333, 0.1667, 0.4393], ["Si", 1.0, 0.5, 0.396], ["Si", 0.1667, 0.8333, 0.396], ["Si", 0.0, 0.0, 0.396], ["Si", 0.1667, 0.3333, 0.396], ["Si", 0.3333, 0.6667, 0.396], ["Si", 0.3333, 0.1667, 0.396], ["Si", 0.5, 0.5, 0.396], ["Si", 0.6667, 0.8333, 0.396], ["Si", 0.5, 1.0, 0.396], ["Si", 0.6667, 0.3333, 0.396], ["Si", 0.8333, 0.6667, 0.396], ["Si", 0.8333, 0.1667, 0.396], ["C", 0.1667, 0.6667, 0.3816], ["C", 0.3333, 0.0, 0.3816], ["C", 0.1667, 0.1667, 0.3816], ["C", 0.3333, 0.5, 0.3816], ["C", 0.5, 0.8333, 0.3816], ["C", 0.5, 0.3333, 0.3816], ["C", 0.6667, 0.6667, 0.3816], ["C", 0.8333, 0.0, 0.3816], ["C", 0.6667, 0.1667, 0.3816], ["C", 0.8333, 0.5, 0.3816], ["C", 0.0, 0.8333, 0.3816], ["C", 0.0, 0.3333, 0.3816], ["H", 0.1667, 0.6667, 0.3572], ["H", 0.3333, 0.0, 0.3572], ["H", 0.1667, 0.1667, 0.3572], ["H", 0.3333, 0.5, 0.3572], ["H", 0.5, 0.8333, 0.3572], ["H", 0.5, 0.3333, 0.3572], ["H", 0.6667, 0.6667, 0.3572], ["H", 0.8333, 0.0, 0.3572], ["H", 0.6667, 0.1667, 0.3572], ["H", 0.8333, 0.5, 0.3572], ["H", 0.0, 0.8333, 0.3572], ["H", 0.0, 0.3333, 0.3572], ["Si", 0.0028, 0.5034, 0.9993], ["Si", 0.1718, 0.8373, 0.0012], ["Si", 0.9975, 0.9967, 0.0005], ["Si", 0.1665, 0.3319, 0.0007], ["Si", 0.3335, 0.6672, 0.9998], ["Si", 0.3321, 0.1676, 0.0009], ["Si", 0.5029, 0.5012, 0.0007], ["Si", 0.6676, 0.8327, 0.9992], ["Si", 0.5014, 0.0073, 0.9983], ["Si", 0.673, 0.3359, 0.9994], ["Si", 0.8389, 0.6684, 0.9992], ["Si", 0.8368, 0.1695, 0.9989], ["C", 0.1683, 0.6674, 0.0144], ["C", 0.3356, 0.0033, 0.0152], ["C", 0.1639, 0.1654, 0.0145], ["C", 0.3341, 0.4996, 0.0144], ["C", 0.5007, 0.836, 0.0125], ["C", 0.5038, 0.3345, 0.014], ["C", 0.6704, 0.6674, 0.0139], ["C", 0.8328, 0.0012, 0.0139], ["C", 0.6712, 0.1693, 0.0139], ["C", 0.8367, 0.5023, 0.014], ["C", 0.0018, 0.8338, 0.0147], ["C", 0.002, 0.336, 0.0138], ["Si", 0.1668, 0.6665, 0.0575], ["Si", 0.334, 0.0006, 0.0577], ["Si", 0.1659, 0.1663, 0.0577], ["Si", 0.3333, 0.4999, 0.0576], ["Si", 0.5001, 0.8341, 0.0567], ["Si", 0.5011, 0.3335, 0.0573], ["Si", 0.6676, 0.6668, 0.0573], ["Si", 0.8328, 0.0003, 0.0572], ["Si", 0.6675, 0.167, 0.0571], ["Si", 0.8338, 0.5004, 0.0573], ["Si", 0.0, 0.8333, 0.0576], ["Si", 0.0001, 0.3339, 0.0573], ["C", 0.1667, 0.5, 0.0718], ["C", 0.3333, 0.8333, 0.0718], ["C", 0.1667, 1.0, 0.0718], ["C", 0.3333, 0.3333, 0.0718], ["C", 0.5, 0.6667, 0.0718], ["C", 0.5, 0.1667, 0.0718], ["C", 0.6667, 0.5, 0.0718], ["C", 0.8333, 0.8333, 0.0718], ["C", 0.6667, 1.0, 0.0718], ["C", 0.8333, 0.3333, 0.0718], ["C", 0.0, 0.6667, 0.0718], ["C", 0.0, 0.1667, 0.0718], ["Si", 0.1667, 0.5, 0.1151], ["Si", 0.3333, 0.8333, 0.1151], ["Si", 0.1667, 1.0, 0.1151], ["Si", 0.3333, 0.3333, 0.1151], ["Si", 0.5, 0.6667, 0.1151], ["Si", 0.5, 0.1667, 0.1151], ["Si", 0.6667, 0.5, 0.1151], ["Si", 0.8333, 0.8333, 0.1151], ["Si", 0.6667, 1.0, 0.1151], ["Si", 0.8333, 0.3333, 0.1151], ["Si", 0.0, 0.6667, 0.1151], ["Si", 0.0, 0.1667, 0.1151], ["C", 0.1667, 0.6667, 0.1295], ["C", 0.3333, 0.0, 0.1295], ["C", 0.1667, 0.1667, 0.1295], ["C", 0.3333, 0.5, 0.1295], ["C", 0.5, 0.8333, 0.1295], ["C", 0.5, 0.3333, 0.1295], ["C", 0.6667, 0.6667, 0.1295], ["C", 0.8333, 0.0, 0.1295], ["C", 0.6667, 0.1667, 0.1295], ["C", 0.8333, 0.5, 0.1295], ["C", 0.0, 0.8333, 0.1295], ["C", 0.0, 0.3333, 0.1295], ["Si", 0.1667, 0.6667, 0.1726], ["Si", 0.3333, 0.0, 0.1726], ["Si", 0.1667, 0.1667, 0.1726], ["Si", 0.3333, 0.5, 0.1726], ["Si", 0.5, 0.8333, 0.1726], ["Si", 0.5, 0.3333, 0.1726], ["Si", 0.6667, 0.6667, 0.1726], ["Si", 0.8333, 0.0, 0.1726], ["Si", 0.6667, 0.1667, 0.1726], ["Si", 0.8333, 0.5, 0.1726], ["Si", 0.0, 0.8333, 0.1726], ["Si", 0.0, 0.3333, 0.1726], ["C", 1.0, 0.5, 0.1868], ["C", 0.1667, 0.8333, 0.1868], ["C", 0.0, 0.0, 0.1868], ["C", 0.1667, 0.3333, 0.1868], ["C", 0.3333, 0.6667, 0.1868], ["C", 0.3333, 0.1667, 0.1868], ["C", 0.5, 0.5, 0.1868], ["C", 0.6667, 0.8333, 0.1868], ["C", 0.5, 1.0, 0.1868], ["C", 0.6667, 0.3333, 0.1868], ["C", 0.8333, 0.6667, 0.1868], ["C", 0.8333, 0.1667, 0.1868], ["Si", 1.0, 0.5, 0.2301], ["Si", 0.1667, 0.8333, 0.2301], ["Si", 0.0, 0.0, 0.2301], ["Si", 0.1667, 0.3333, 0.2301], ["Si", 0.3333, 0.6667, 0.2301], ["Si", 0.3333, 0.1667, 0.2301], ["Si", 0.5, 0.5, 0.2301], ["Si", 0.6667, 0.8333, 0.2301], ["Si", 0.5, 1.0, 0.2301], ["Si", 0.6667, 0.3333, 0.2301], ["Si", 0.8333, 0.6667, 0.2301], ["Si", 0.8333, 0.1667, 0.2301], ["C", 0.1667, 0.6667, 0.2445], ["C", 0.3333, 0.0, 0.2445], ["C", 0.1667, 0.1667, 0.2445], ["C", 0.3333, 0.5, 0.2445], ["C", 0.5, 0.8333, 0.2445], ["C", 0.5, 0.3333, 0.2445], ["C", 0.6667, 0.6667, 0.2445], ["C", 0.8333, 0.0, 0.2445], ["C", 0.6667, 0.1667, 0.2445], ["C", 0.8333, 0.5, 0.2445], ["C", 0.0, 0.8333, 0.2445], ["C", 0.0, 0.3333, 0.2445], ["H", 0.1667, 0.6667, 0.269], ["H", 0.3333, 0.0, 0.269], ["H", 0.1667, 0.1667, 0.269], ["H", 0.3333, 0.5, 0.269], ["H", 0.5, 0.8333, 0.269], ["H", 0.5, 0.3333, 0.269], ["H", 0.6667, 0.6667, 0.269], ["H", 0.8333, 0.0, 0.269], ["H", 0.6667, 0.1667, 0.269], ["H", 0.8333, 0.5, 0.269], ["H", 0.0, 0.8333, 0.269], ["H", 0.0, 0.3333, 0.269], ["O", 0.1959, 0.7586, 0.8952], ["Zr", 0.5195, 0.8593, 0.7584], ["O", 0.2556, 0.2007, 0.7199], ["O", 0.3237, 0.6465, 0.9621], ["Zr", 0.9884, 0.4323, 0.7598], ["O", 0.2608, 0.9329, 0.7186], ["Zr", 0.4687, 0.3408, 0.6969], ["Zr", 0.9254, 0.7411, 0.8116], ["O", 0.0855, 0.1565, 0.7733], ["O", 0.6679, 0.2094, 0.8427], ["O", 0.6742, 0.8287, 0.6645], ["Zr", 0.8843, 0.5471, 0.6972], ["O", 0.102, 0.4514, 0.8512], ["O", 0.9768, 0.2789, 0.9036], ["O", 0.8597, 0.1876, 0.9609], ["O", 0.8271, 0.6624, 0.6632], ["Zr", 0.9979, 0.1335, 0.9305], ["Zr", 0.0853, 0.6224, 0.8609], ["Zr", 0.738, 0.1005, 0.8146], ["Zr", 0.146, 0.0096, 0.6944], ["O", 0.3678, 0.3867, 0.7837], ["O", 0.6331, 0.9533, 0.8589], ["O", 0.141, 0.1485, 0.8988], ["O", 0.1318, 0.3843, 0.7297], ["Zr", 0.4851, 0.1949, 0.9362], ["O", 0.1687, 0.114, 0.8438], ["Zr", 0.7199, 0.3942, 0.8175], ["Zr", 0.4856, 0.4777, 0.8774], ["O", 0.8292, 0.8238, 0.8398], ["O", 0.6711, 0.7931, 0.7337], ["Ti", 0.6857, 0.8086, 0.8631], ["O", 0.8786, 0.5601, 0.8393], ["O", 0.5596, 0.9887, 0.7197], ["Zr", 0.9023, 0.973, 0.7608], ["Ti", 0.2264, 0.3056, 0.752], ["O", 0.0993, 0.8881, 0.7848], ["O", 0.9912, 0.9744, 0.6627], ["O", 0.506, 0.3555, 0.9071], ["O", 0.3021, 0.3944, 0.8449], ["O", 0.1752, 0.8326, 0.9644], ["O", 0.6937, 0.5611, 0.7162], ["O", 0.3297, 0.1766, 0.9641], ["O", 0.7516, 0.0195, 0.7722], ["O", 0.5344, 0.3682, 0.8413], ["Zr", 0.852, 0.3414, 0.9284], ["O", 0.8555, 0.6762, 0.9612], ["O", 0.0018, 0.8369, 0.909], ["O", 0.179, 0.3628, 0.6646], ["O", 0.8322, 0.3526, 0.7217], ["O", 0.508, 0.0193, 0.6628], ["Zr", 0.1143, 0.7731, 0.7485], ["O", 0.6608, 0.6754, 0.8961], ["O", 0.4147, 0.4702, 0.726], ["O", 0.6769, 0.8217, 0.9623], ["O", 0.939, 0.5212, 0.9021], ["O", 0.6661, 0.3441, 0.6658], ["O", 0.9902, 0.5159, 0.6634], ["O", 0.9748, 0.7719, 0.713], ["Zr", 0.086, 0.2568, 0.8622], ["O", 0.1896, 0.8591, 0.6639], ["Zr", 0.18, 0.9831, 0.8787], ["O", 0.1038, 0.8224, 0.8421], ["O", 0.274, 0.715, 0.8309], ["O", 0.9776, 0.6025, 0.7795], ["O", 0.3023, 0.8085, 0.7682], ["O", 0.526, 0.6592, 0.8462], ["Zr", 0.7973, 0.7933, 0.9311], ["O", 0.9967, 0.5072, 0.9612], ["O", 0.6741, 0.4989, 0.787], ["O", 0.8126, 0.1713, 0.6648], ["O", 0.9828, 0.9879, 0.963], ["O", 0.3656, 0.0456, 0.9042], ["Zr", 0.5392, 0.0661, 0.8743], ["O", 0.3828, 0.1179, 0.7914], ["O", 0.3355, 0.4942, 0.9047], ["O", 0.9184, 0.1417, 0.836], ["O", 0.4836, 0.6739, 0.7813], ["O", 0.3691, 0.0363, 0.8487], ["O", 0.1544, 0.459, 0.7863], ["O", 0.5009, 0.0359, 0.9623], ["Zr", 0.6003, 0.5919, 0.7576], ["O", 0.8151, 0.2994, 0.7914], ["O", 0.6612, 0.1998, 0.9081], ["O", 0.4789, 0.4985, 0.665], ["Zr", 0.3467, 0.2418, 0.8177], ["O", 0.4926, 0.5034, 0.9629], ["Zr", 0.3179, 0.5624, 0.8157], ["Zr", 0.0596, 0.7043, 0.9308], ["Zr", 0.3049, 0.9162, 0.8083], ["O", 0.6845, 0.3373, 0.9615], ["O", 0.8348, 0.9688, 0.9074], ["Zr", 0.2841, 0.5152, 0.6974], ["O", 0.3248, 0.6779, 0.6634], ["O", 0.9514, 0.9908, 0.7175], ["O", 0.5404, 0.2346, 0.7176], ["O", 0.0671, 0.5917, 0.7243], ["O", 0.325, 0.1682, 0.665], ["O", 0.3755, 0.7124, 0.7203], ["O", 0.8142, 0.7706, 0.7769], ["Ti", 0.3341, 0.4957, 0.9448], ["Zr", 0.6776, 0.1817, 0.6969], ["O", 0.5224, 0.9585, 0.8009], ["Zr", 0.3693, 0.8611, 0.6923], ["Zr", 0.7887, 0.7931, 0.696], ["O", 0.169, 0.3298, 0.9619]]}, "structure_after_r2scan": {"lattice_angstrom": [[9.228, 5.328, 0.0], [-9.228, 5.328, 0.0], [0.0, 0.0, 43.768]], "sites_fractional": [["Si", 0.997, 0.5022, 0.6262], ["Si", 0.1685, 0.8368, 0.6262], ["Si", 0.9961, 0.9966, 0.6265], ["Si", 0.1639, 0.3367, 0.6268], ["Si", 0.3304, 0.6682, 0.6247], ["Si", 0.331, 0.1673, 0.6263], ["Si", 0.4933, 0.5002, 0.6275], ["Si", 0.6672, 0.8339, 0.627], ["Si", 0.5012, 0.0044, 0.6246], ["Si", 0.6667, 0.336, 0.6273], ["Si", 0.8287, 0.6647, 0.6263], ["Si", 0.8307, 0.1678, 0.6273], ["C", 0.1646, 0.6686, 0.6117], ["C", 0.3334, 0.0029, 0.6113], ["C", 0.1634, 0.167, 0.613], ["C", 0.3309, 0.5016, 0.6116], ["C", 0.5004, 0.8352, 0.6122], ["C", 0.4986, 0.335, 0.6133], ["C", 0.6625, 0.6654, 0.6125], ["C", 0.8324, 0.0012, 0.6126], ["C", 0.6666, 0.1705, 0.6118], ["C", 0.8304, 0.5004, 0.6118], ["C", 0.9982, 0.8317, 0.6123], ["C", 0.9973, 0.3345, 0.6125], ["Si", 0.1659, 0.6669, 0.5686], ["Si", 0.3333, 0.0006, 0.5684], ["Si", 0.1657, 0.1666, 0.5692], ["Si", 0.3331, 0.5002, 0.5686], ["Si", 0.5005, 0.8335, 0.5687], ["Si", 0.5, 0.3337, 0.5692], ["Si", 0.6655, 0.6661, 0.569], ["Si", 0.8333, 0.0003, 0.5691], ["Si", 0.6669, 0.1679, 0.5687], ["Si", 0.8325, 0.4997, 0.5687], ["Si", 0.9997, 0.8327, 0.5689], ["Si", 0.9994, 0.3333, 0.5691], ["C", 0.1667, 0.5, 0.5543], ["C", 0.3333, 0.8333, 0.5543], ["C", 0.1667, 1.0, 0.5543], ["C", 0.3333, 0.3333, 0.5543], ["C", 0.5, 0.6667, 0.5543], ["C", 0.5, 0.1667, 0.5543], ["C", 0.6667, 0.5, 0.5543], ["C", 0.8333, 0.8333, 0.5543], ["C", 0.6667, 1.0, 0.5543], ["C", 0.8333, 0.3333, 0.5543], ["C", 0.0, 0.6667, 0.5543], ["C", 0.0, 0.1667, 0.5543], ["Si", 0.1667, 0.5, 0.5111], ["Si", 0.3333, 0.8333, 0.5111], ["Si", 0.1667, 1.0, 0.5111], ["Si", 0.3333, 0.3333, 0.5111], ["Si", 0.5, 0.6667, 0.5111], ["Si", 0.5, 0.1667, 0.5111], ["Si", 0.6667, 0.5, 0.5111], ["Si", 0.8333, 0.8333, 0.5111], ["Si", 0.6667, 1.0, 0.5111], ["Si", 0.8333, 0.3333, 0.5111], ["Si", 0.0, 0.6667, 0.5111], ["Si", 0.0, 0.1667, 0.5111], ["C", 0.1667, 0.6667, 0.4967], ["C", 0.3333, 0.0, 0.4967], ["C", 0.1667, 0.1667, 0.4967], ["C", 0.3333, 0.5, 0.4967], ["C", 0.5, 0.8333, 0.4967], ["C", 0.5, 0.3333, 0.4967], ["C", 0.6667, 0.6667, 0.4967], ["C", 0.8333, 0.0, 0.4967], ["C", 0.6667, 0.1667, 0.4967], ["C", 0.8333, 0.5, 0.4967], ["C", 0.0, 0.8333, 0.4967], ["C", 0.0, 0.3333, 0.4967], ["Si", 0.1667, 0.6667, 0.4535], ["Si", 0.3333, 0.0, 0.4535], ["Si", 0.1667, 0.1667, 0.4535], ["Si", 0.3333, 0.5, 0.4535], ["Si", 0.5, 0.8333, 0.4535], ["Si", 0.5, 0.3333, 0.4535], ["Si", 0.6667, 0.6667, 0.4535], ["Si", 0.8333, 0.0, 0.4535], ["Si", 0.6667, 0.1667, 0.4535], ["Si", 0.8333, 0.5, 0.4535], ["Si", 0.0, 0.8333, 0.4535], ["Si", 0.0, 0.3333, 0.4535], ["C", 1.0, 0.5, 0.4393], ["C", 0.1667, 0.8333, 0.4393], ["C", 0.0, 0.0, 0.4393], ["C", 0.1667, 0.3333, 0.4393], ["C", 0.3333, 0.6667, 0.4393], ["C", 0.3333, 0.1667, 0.4393], ["C", 0.5, 0.5, 0.4393], ["C", 0.6667, 0.8333, 0.4393], ["C", 0.5, 1.0, 0.4393], ["C", 0.6667, 0.3333, 0.4393], ["C", 0.8333, 0.6667, 0.4393], ["C", 0.8333, 0.1667, 0.4393], ["Si", 1.0, 0.5, 0.396], ["Si", 0.1667, 0.8333, 0.396], ["Si", 0.0, 0.0, 0.396], ["Si", 0.1667, 0.3333, 0.396], ["Si", 0.3333, 0.6667, 0.396], ["Si", 0.3333, 0.1667, 0.396], ["Si", 0.5, 0.5, 0.396], ["Si", 0.6667, 0.8333, 0.396], ["Si", 0.5, 1.0, 0.396], ["Si", 0.6667, 0.3333, 0.396], ["Si", 0.8333, 0.6667, 0.396], ["Si", 0.8333, 0.1667, 0.396], ["C", 0.1667, 0.6667, 0.3816], ["C", 0.3333, 0.0, 0.3816], ["C", 0.1667, 0.1667, 0.3816], ["C", 0.3333, 0.5, 0.3816], ["C", 0.5, 0.8333, 0.3816], ["C", 0.5, 0.3333, 0.3816], ["C", 0.6667, 0.6667, 0.3816], ["C", 0.8333, 0.0, 0.3816], ["C", 0.6667, 0.1667, 0.3816], ["C", 0.8333, 0.5, 0.3816], ["C", 0.0, 0.8333, 0.3816], ["C", 0.0, 0.3333, 0.3816], ["H", 0.1667, 0.6667, 0.3572], ["H", 0.3333, 0.0, 0.3572], ["H", 0.1667, 0.1667, 0.3572], ["H", 0.3333, 0.5, 0.3572], ["H", 0.5, 0.8333, 0.3572], ["H", 0.5, 0.3333, 0.3572], ["H", 0.6667, 0.6667, 0.3572], ["H", 0.8333, 0.0, 0.3572], ["H", 0.6667, 0.1667, 0.3572], ["H", 0.8333, 0.5, 0.3572], ["H", 0.0, 0.8333, 0.3572], ["H", 0.0, 0.3333, 0.3572], ["Si", 0.0014, 0.4994, 0.9993], ["Si", 0.1706, 0.8334, 0.0006], ["Si", 0.9974, 0.9932, 0.0007], ["Si", 0.1664, 0.3293, 0.0008], ["Si", 0.333, 0.6643, 0.9994], ["Si", 0.332, 0.1647, 0.0006], ["Si", 0.5029, 0.4986, 0.0005], ["Si", 0.6671, 0.8298, 0.9989], ["Si", 0.5009, 0.0028, 0.9985], ["Si", 0.6721, 0.3321, 0.9991], ["Si", 0.838, 0.6655, 0.999], ["Si", 0.8371, 0.1658, 0.9991], ["C", 0.1678, 0.6645, 0.0141], ["C", 0.3346, 0.9999, 0.0147], ["C", 0.1643, 0.163, 0.0144], ["C", 0.3342, 0.4976, 0.0142], ["C", 0.5003, 0.8327, 0.0124], ["C", 0.5033, 0.332, 0.0137], ["C", 0.6699, 0.6649, 0.0138], ["C", 0.8325, 0.9978, 0.0139], ["C", 0.6707, 0.1659, 0.0137], ["C", 0.8355, 0.4992, 0.0137], ["C", 0.0017, 0.8306, 0.0146], ["C", 0.0019, 0.3333, 0.0138], ["Si", 0.1668, 0.666, 0.0573], ["Si", 0.3336, 0.9999, 0.0574], ["Si", 0.1659, 0.1657, 0.0576], ["Si", 0.3332, 0.4996, 0.0575], ["Si", 0.4999, 0.8334, 0.0566], ["Si", 0.5011, 0.3331, 0.0572], ["Si", 0.6676, 0.6663, 0.0572], ["Si", 0.8326, 0.9997, 0.0572], ["Si", 0.6674, 0.1664, 0.057], ["Si", 0.8335, 0.4999, 0.0572], ["Si", 0.0001, 0.8327, 0.0575], ["Si", 0.0001, 0.3335, 0.0573], ["C", 0.1667, 0.5, 0.0718], ["C", 0.3333, 0.8333, 0.0718], ["C", 0.1667, 1.0, 0.0718], ["C", 0.3333, 0.3333, 0.0718], ["C", 0.5, 0.6667, 0.0718], ["C", 0.5, 0.1667, 0.0718], ["C", 0.6667, 0.5, 0.0718], ["C", 0.8333, 0.8333, 0.0718], ["C", 0.6667, 1.0, 0.0718], ["C", 0.8333, 0.3333, 0.0718], ["C", 0.0, 0.6667, 0.0718], ["C", 0.0, 0.1667, 0.0718], ["Si", 0.1667, 0.5, 0.1151], ["Si", 0.3333, 0.8333, 0.1151], ["Si", 0.1667, 1.0, 0.1151], ["Si", 0.3333, 0.3333, 0.1151], ["Si", 0.5, 0.6667, 0.1151], ["Si", 0.5, 0.1667, 0.1151], ["Si", 0.6667, 0.5, 0.1151], ["Si", 0.8333, 0.8333, 0.1151], ["Si", 0.6667, 1.0, 0.1151], ["Si", 0.8333, 0.3333, 0.1151], ["Si", 0.0, 0.6667, 0.1151], ["Si", 0.0, 0.1667, 0.1151], ["C", 0.1667, 0.6667, 0.1295], ["C", 0.3333, 0.0, 0.1295], ["C", 0.1667, 0.1667, 0.1295], ["C", 0.3333, 0.5, 0.1295], ["C", 0.5, 0.8333, 0.1295], ["C", 0.5, 0.3333, 0.1295], ["C", 0.6667, 0.6667, 0.1295], ["C", 0.8333, 0.0, 0.1295], ["C", 0.6667, 0.1667, 0.1295], ["C", 0.8333, 0.5, 0.1295], ["C", 0.0, 0.8333, 0.1295], ["C", 0.0, 0.3333, 0.1295], ["Si", 0.1667, 0.6667, 0.1726], ["Si", 0.3333, 0.0, 0.1726], ["Si", 0.1667, 0.1667, 0.1726], ["Si", 0.3333, 0.5, 0.1726], ["Si", 0.5, 0.8333, 0.1726], ["Si", 0.5, 0.3333, 0.1726], ["Si", 0.6667, 0.6667, 0.1726], ["Si", 0.8333, 0.0, 0.1726], ["Si", 0.6667, 0.1667, 0.1726], ["Si", 0.8333, 0.5, 0.1726], ["Si", 0.0, 0.8333, 0.1726], ["Si", 0.0, 0.3333, 0.1726], ["C", 1.0, 0.5, 0.1868], ["C", 0.1667, 0.8333, 0.1868], ["C", 0.0, 0.0, 0.1868], ["C", 0.1667, 0.3333, 0.1868], ["C", 0.3333, 0.6667, 0.1868], ["C", 0.3333, 0.1667, 0.1868], ["C", 0.5, 0.5, 0.1868], ["C", 0.6667, 0.8333, 0.1868], ["C", 0.5, 1.0, 0.1868], ["C", 0.6667, 0.3333, 0.1868], ["C", 0.8333, 0.6667, 0.1868], ["C", 0.8333, 0.1667, 0.1868], ["Si", 1.0, 0.5, 0.2301], ["Si", 0.1667, 0.8333, 0.2301], ["Si", 0.0, 0.0, 0.2301], ["Si", 0.1667, 0.3333, 0.2301], ["Si", 0.3333, 0.6667, 0.2301], ["Si", 0.3333, 0.1667, 0.2301], ["Si", 0.5, 0.5, 0.2301], ["Si", 0.6667, 0.8333, 0.2301], ["Si", 0.5, 1.0, 0.2301], ["Si", 0.6667, 0.3333, 0.2301], ["Si", 0.8333, 0.6667, 0.2301], ["Si", 0.8333, 0.1667, 0.2301], ["C", 0.1667, 0.6667, 0.2445], ["C", 0.3333, 0.0, 0.2445], ["C", 0.1667, 0.1667, 0.2445], ["C", 0.3333, 0.5, 0.2445], ["C", 0.5, 0.8333, 0.2445], ["C", 0.5, 0.3333, 0.2445], ["C", 0.6667, 0.6667, 0.2445], ["C", 0.8333, 0.0, 0.2445], ["C", 0.6667, 0.1667, 0.2445], ["C", 0.8333, 0.5, 0.2445], ["C", 0.0, 0.8333, 0.2445], ["C", 0.0, 0.3333, 0.2445], ["H", 0.1667, 0.6667, 0.269], ["H", 0.3333, 0.0, 0.269], ["H", 0.1667, 0.1667, 0.269], ["H", 0.3333, 0.5, 0.269], ["H", 0.5, 0.8333, 0.269], ["H", 0.5, 0.3333, 0.269], ["H", 0.6667, 0.6667, 0.269], ["H", 0.8333, 0.0, 0.269], ["H", 0.6667, 0.1667, 0.269], ["H", 0.8333, 0.5, 0.269], ["H", 0.0, 0.8333, 0.269], ["H", 0.0, 0.3333, 0.269], ["O", 0.1827, 0.7462, 0.8943], ["Zr", 0.5169, 0.8362, 0.7567], ["O", 0.2634, 0.2029, 0.7199], ["O", 0.3232, 0.6425, 0.9615], ["Zr", 0.9842, 0.4112, 0.7582], ["O", 0.2519, 0.9201, 0.7186], ["Zr", 0.4798, 0.3386, 0.6982], ["Zr", 0.9051, 0.696, 0.8087], ["O", 0.1393, 0.1571, 0.7782], ["O", 0.6592, 0.1761, 0.8431], ["O", 0.6794, 0.8303, 0.6644], ["Zr", 0.8716, 0.5289, 0.6968], ["O", 0.0992, 0.4314, 0.85], ["O", 0.9797, 0.2677, 0.9036], ["O", 0.8616, 0.1804, 0.9612], ["O", 0.8174, 0.6563, 0.6641], ["Zr", 0.0103, 0.1291, 0.9313], ["Zr", 0.072, 0.5969, 0.8609], ["Zr", 0.7385, 0.0779, 0.8127], ["Zr", 0.1605, 0.0185, 0.6943], ["O", 0.3975, 0.3881, 0.7817], ["O", 0.6305, 0.9236, 0.8578], ["O", 0.1422, 0.1339, 0.8982], ["O", 0.1322, 0.373, 0.7277], ["Zr", 0.4837, 0.1807, 0.9362], ["O", 0.1673, 0.0816, 0.8434], ["Zr", 0.6982, 0.3583, 0.8192], ["Zr", 0.4769, 0.4513, 0.8768], ["O", 0.8175, 0.7913, 0.8361], ["O", 0.6559, 0.7609, 0.7302], ["Ti", 0.6734, 0.7749, 0.8592], ["O", 0.8645, 0.5213, 0.8396], ["O", 0.5615, 0.9701, 0.7186], ["Zr", 0.9473, 0.9711, 0.7668], ["Ti", 0.2426, 0.3199, 0.7527], ["O", 0.0839, 0.869, 0.783], ["O", 0.992, 0.9757, 0.6643], ["O", 0.5147, 0.3463, 0.9069], ["O", 0.2895, 0.3648, 0.8437], ["O", 0.1703, 0.8245, 0.9636], ["O", 0.6751, 0.508, 0.719], ["O", 0.331, 0.172, 0.9636], ["O", 0.7795, 0.0018, 0.773], ["O", 0.5148, 0.3359, 0.8402], ["Zr", 0.8485, 0.325, 0.9288], ["O", 0.8531, 0.6712, 0.9609], ["O", 0.9925, 0.8214, 0.9082], ["O", 0.1722, 0.3545, 0.6638], ["O", 0.8253, 0.3304, 0.7224], ["O", 0.5066, 0.0096, 0.6624], ["Zr", 0.1079, 0.7538, 0.7471], ["O", 0.655, 0.6619, 0.8942], ["O", 0.4141, 0.4662, 0.7262], ["O", 0.6734, 0.8163, 0.9619], ["O", 0.9364, 0.505, 0.9021], ["O", 0.6705, 0.3412, 0.666], ["O", 0.9885, 0.5124, 0.6632], ["O", 0.9559, 0.7424, 0.7137], ["Zr", 0.0795, 0.235, 0.8625], ["O", 0.1908, 0.8566, 0.6637], ["Zr", 0.1764, 0.9529, 0.8782], ["O", 0.0886, 0.7859, 0.8395], ["O", 0.2678, 0.689, 0.8294], ["O", 0.9906, 0.5847, 0.7799], ["O", 0.2988, 0.7933, 0.7671], ["O", 0.5136, 0.6241, 0.8432], ["Zr", 0.7911, 0.7864, 0.9304], ["O", 0.994, 0.499, 0.9612], ["O", 0.6973, 0.5038, 0.7907], ["O", 0.8143, 0.165, 0.6642], ["O", 0.9842, 0.9807, 0.9633], ["O", 0.365, 0.0371, 0.9035], ["Zr", 0.5385, 0.0367, 0.8755], ["O", 0.3927, 0.0985, 0.7956], ["O", 0.3341, 0.4786, 0.9044], ["O", 0.92, 0.1193, 0.8346], ["O", 0.4813, 0.6579, 0.7806], ["O", 0.3612, 0.9738, 0.8509], ["O", 0.1613, 0.4253, 0.783], ["O", 0.4993, 0.0255, 0.9621], ["Zr", 0.6051, 0.5784, 0.7588], ["O", 0.8071, 0.2776, 0.7911], ["O", 0.6603, 0.1816, 0.9085], ["O", 0.4714, 0.4893, 0.6654], ["Zr", 0.3217, 0.2162, 0.8134], ["O", 0.4926, 0.4994, 0.9626], ["Zr", 0.3132, 0.5404, 0.8157], ["Zr", 0.0489, 0.6901, 0.9315], ["Zr", 0.3009, 0.8881, 0.8083], ["O", 0.6828, 0.3286, 0.9612], ["O", 0.8412, 0.967, 0.9094], ["Zr", 0.2887, 0.5059, 0.6953], ["O", 0.3267, 0.6738, 0.6627], ["O", 0.9696, 0.9832, 0.7223], ["O", 0.5208, 0.1965, 0.7138], ["O", 0.054, 0.5703, 0.7242], ["O", 0.3253, 0.1655, 0.6644], ["O", 0.3632, 0.6994, 0.7194], ["O", 0.8137, 0.7551, 0.7737], ["Ti", 0.3347, 0.4912, 0.9448], ["Zr", 0.6761, 0.1642, 0.6965], ["O", 0.5267, 0.9372, 0.798], ["Zr", 0.3664, 0.8528, 0.6918], ["Zr", 0.7994, 0.8031, 0.696], ["O", 0.1707, 0.3262, 0.9619]]}, "definitions": "The barrier for holes is the channel's valence edge less the insulator's, and that for electrons is the insulator's conduction edge less the channel's. By our own rule, the glass's valence edge passes over one filled level for every 20 anions, which in oxides usually puts it 0.2 to 0.7 eV under the highest, and with nitrogen can put it further. Its conduction edge passes over up to as many empty levels that are spread over fewer than ten atoms.", "run_times": ["r²SCAN and HSE06 on the channel's crystal (8 atoms): 8 s on 16 vCPUs (Intel Xeon).", "melt, quench and vibrations of the glass with PET-MAD, 6 runs (99 atoms): 1,673 to 2,534 s each on 4 vCPUs (AMD EPYC, Intel Xeon).", "r²SCAN relaxation of the glass in the DFT code, 6 runs (99 atoms): 88 to 442 s each on 16 vCPUs (AMD EPYC, Intel Xeon).", "levels of the glass in the DFT code, once with HSE06 and twice with dielectric-dependent PBE0, 6 runs (99 atoms): 208 to 513 s each on 16 vCPUs (AMD EPYC, Intel Xeon).", "melt and quench of the insulator on the channel with PET-MAD, 10 runs (273 atoms): 1,395 to 2,057 s each on 16 vCPUs (AMD EPYC).", "r²SCAN relaxation of the stack in the DFT code, 10 runs (369 atoms): 196 to 669 s each on 16 vCPUs (Intel Xeon)."]}